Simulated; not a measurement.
{"formula": "Y5ScAg6", "space_group": "Cmmm", "property": "optical response and colour of a metal", "method": {"name": "r²SCAN", "program": "dft", "known_error": "In our tests on 21 metals, its reflectance near 633 nm missed the measured one by 4 percentage points in the median, but by 19 to 28 in copper, TiN and AuAl₂, and in an earlier test by 38 in VN."}, "notes": ["The spectrum is that of independent particles, without local fields or spin–orbit coupling. The free electrons' damping isn't calculated, but taken as 0.1 eV. The transitions between bands are smeared by 0.1 eV, and their lifetimes, which would smooth peaks and dips, are left out.", "A reflectance is a flat surface's at normal incidence, and the colour is that of its mirror reflection in daylight. They and ε are means over polarisations. The film is free-standing and has that mean ε, and the sunlight is AM1.5G. The sphere is far smaller than the wavelength, and a value for a range is a mean over photon energy.", "r²SCAN puts the filled d bands of Ag too high, so any transitions from them begin too low, in a true metal by some tenths of an eV.", "The lowest plasmon is taken as the first energy at which ε₁ rises through zero with an ε₂ under 2, or under 5 if that zero is sharp. The strongest peak of energy loss can lie far higher. Over 8 eV ε₁ often grazes zero, so the plasmon can be many eV wide, and another zero could have counted. Its energy hasn't been tested against measurement."], "values": {"unscreened_plasma_energy_of_free_electrons_eV": 4.61, "polarisation_of_plasmon_and_onset": "none, as they are those of the mean ε", "lowest_plasmon_eV": 11.38, "interband_onset_eV": null, "reflectance_percent": {"450 nm": 35, "550 nm": 38, "633 nm": 52, "650 nm": 54}, "permittivity_at_633_nm": {"ε1": -4.0, "ε2": 6.7}, "interband_ε2": {"0.5 eV": 64, "0.75 eV": 51, "1 eV": 19, "1.25 eV": 9.2, "1.5 eV": 7.1, "2 eV": 6.3, "3 eV": 5.8, "5 eV": 5.5}, "plasmonic_quality_−ε1/ε2_at_633_nm": 0.6, "colour_CIELAB": {"L*": 70, "a*": 9, "b*": 8, "C*": 12}, "sunlight_absorbed_by_an_opaque_piece_percent": 39, "daylight_through_a_10_nm_film_percent": 53, "width_of_hyperbolic_range_eV": 0.0, "absorption_of_a_small_sphere_in_water_um2_per_um3": {"400 to 700 nm": 33, "700 to 1350 nm": 7.9}, "mean_interband_ε2_from_800_to_2500_nm": 28}, "structure": {"cell": {"a": 5.074, "b": 15.24, "c": 7.186}, "sites": [["Y", "2a", 0, 0, 0], ["Y", "4i", 0, 0.3314, 0], ["Y", "4j", 0, 0.3348, 0.5], ["Sc", "2d", 0, 0, 0.5], ["Ag", "4l", 0, 0.5, 0.2595], ["Ag", "8n", 0, 0.1612, 0.2583]], "relaxed_in": "r²SCAN", "starting_structure": "a calculated one from the Alexandria database"}, "ground_state": {"method": "r²SCAN", "program": "dft", "energy_above_hull_meV_per_atom": 8, "magnetic_order": "none"}, "notes_on_the_results": {"notes": ["The free electrons' plasma energy is 4.61 eV (4.6 along a, 4.7 along b and 4.6 along c). The mean ε₁ first rises through zero at 2.68 eV, but with an ε₂ of 6.6 that is too damped to count as a plasmon. The lowest zero that is sharp, or has little loss, is the plasmon at 11.38 eV.", "Up to 8 eV, the mean ε₂ of the transitions between bands has local peaks of 7.3 at 4.1 eV and 7.9 at 5.9 eV. It is already over 1 at 0.3 eV, the lowest energy that is looked at, so no onset is given. A clear window, in which it stays under 1 just above the plasmon, is looked for only where the plasmon lies under 5 eV.", "Between 0.5 and 5 eV, a small sphere of it in water absorbs with its most prominent peak at 2.16 eV, where its cross-section for each volume is 36 μm² per μm³ and ε is −2.0 + 5.9i. By 5 eV that cross-section has risen further, to 61. The sphere's plasmon needs ε₁ near −3.5 and a small ε₂.", "From 2.39 eV to 2.74 eV, ε₁ is negative for one polarisation and positive for another. But to count as hyperbolic it has to be larger in size than ε₂ in both, and no such range is 0.05 eV wide. Within that stretch it comes nearest at 2.44 eV, where ε is −0.17 + 6.6i along a, 0.13 + 6.9i along b and −0.15 + 6.8i along c."]}, "run_times": {"this_property": ["r²SCAN single point with independent-particle optics (12 atoms, 216 k-points, 108-point k-mesh for the optics, 200 bands, k·p interpolation between the k-points): 66 s on 4 vCPUs (AMD EPYC)."]}}